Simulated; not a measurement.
{"formula": "SrMg2PtGa", "space_group": "I4mm", "property": "plasma frequency and Fermi velocity", "method": {"name": "r²SCAN", "program": "The DFT code and BoltzTraP2 26.3.1", "known_error": "In our tests on 28 metals, its plasma frequencies missed the measured ones by 13% in the median and were mostly too high, most of all in the magnets Fe and FeSn, at 1.7 and 2.6 times the measured."}, "notes": ["BoltzTraP2 interpolated the bands from 444 irreducible k-points. The sums over the Fermi surface are at 300 K, without spin–orbit coupling. The plasma frequency is Drude's, unscreened. All electrons are taken to have one mean free path λ, which isn't calculated. Correlations that make electrons heavier are left out."], "structure": {"cell": {"a": 4.435, "c": 11.67}, "sites": [["Sr", "2a", 0, 0, 0], ["Mg", "4b", 0, 0.5, 0.2411], ["Pt", "2a", 0, 0, 0.6086], ["Ga", "2a", 0, 0, 0.3956]], "relaxed_in": "r²SCAN", "starting_structure": "a calculated one from the Open Quantum Materials Database"}, "values": {"plasma_frequency_eV": 5.41, "rms_fermi_velocity_1e5_m_per_s": 7.23, "resistivity_times_mean_free_path_1e-16_ohm_m2": 12.7, "lowest_plasma_frequency_eV": 5.22, "highest_plasma_frequency_eV": 5.76, "resistivity_times_mean_free_path_along_best_axis_1e-16_ohm_m2": 12.7, "resistivity_times_mean_free_path_along_worst_axis_1e-16_ohm_m2": 12.8}, "ground_state": {"method": "r²SCAN", "program": "dft", "energy_above_hull_meV_per_atom": 54, "magnetic_order": "none"}, "notes_on_the_results": {"notes": ["The plasma frequency is 5.22 eV in the ab plane and 5.76 along c, with a root mean square of 5.41. On their own k-mesh, these sums have 0.49 states per eV and atom at the Fermi level.", "The resistivity times λ is 12.7 × 10⁻¹⁶ Ω m² in the ab plane and 12.8 along c, with a harmonic mean of 12.7."]}, "run_times": {"this_property": ["r²SCAN single point with band energies, 4 runs (5 atoms, 400 k-points): from 14 s (bands at 87 k-points) to 37 s (bands at 320 k-points) on 4 vCPUs (AMD EPYC), summing to 1.7 min.", "r²SCAN single point with band energies (5 atoms, 400 k-points, bands at 444 k-points): 14 s on 16 vCPUs (AMD EPYC).", "BoltzTraP2, band interpolation and Boltzmann transport, 3 runs (5 atoms, 5 bands): from 16 s (87 irreducible k-points) to 16 s (444 irreducible k-points) on 4 vCPUs (AMD EPYC), summing to 48 s.", "Together these used 14 vCPU-minutes."]}}